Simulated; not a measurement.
{"series": "Ions by the loss of NEtMe from M(NEtMe)3, in the gas", "what_changes": "the central atom, M", "about": "These values are gathered from the members' own records, and the series may have further members that aren't given here. A pair of members is compared in the methods that have both. The methods disagree on it if two put it in opposite orders, each by more than any stated margin, and it's otherwise too close to tell if one is within that margin. Signs are counted likewise. A percentage is null where the mean size is within the margin. Agreement between methods doesn't show that they're right.", "quantities": [{"quantity": "the threshold at 0 K of dissociative attachment, with the electron on what is lost, in eV", "methods_and_checks": ["A threshold is the least energy that an electron has to bring for the parts at rest, with no barrier or resonance calculated, and a negative one means that the step gives out energy. Single points in PySCF, in a triple-zeta basis with diffuse functions (quadruple zeta for CCSD(T)), on ωB97X-D3(BJ) structures, with a shared spin–orbit shift and, unless the value is vertical, zero-point energy. A member may never have been made. Each ion has the lowest form that any start reached. Other isomers weren't searched for, and may lie lower. Thresholds of attachment aren't checked against measurements."], "members": [{"member": "e⁻ + Ti(NEtMe)3 → Ti(NEtMe)2 + NEtMe⁻", "ωB97M-V": 2.95, "PBE0-D3(BJ)": 2.88, "r²SCAN-D4": 2.82, "B2GP-PLYP-D3(BJ)": 3.04}, {"member": "e⁻ + Zr(NEtMe)3 → Zr(NEtMe)2 + NEtMe⁻", "note": "The methods disagree on the spin of Zr(NEtMe)2: the triplet is lower in r²SCAN-D4, by up to 0.03 eV. The relaxed Zr(NEtMe)2 is taken as the singlet in every method. In ωB97M-V, Zr(NEtMe)2 is a mixture of spins (⟨S²⟩ is 0.55, against 0.00 for a pure singlet), and no energy is corrected for that.", "ωB97M-V": 3.23, "PBE0-D3(BJ)": 3.25, "r²SCAN-D4": 3.15, "B2GP-PLYP-D3(BJ)": 3.39}, {"member": "e⁻ + Hf(NEtMe)3 → Hf(NEtMe)2 + NEtMe⁻", "ωB97M-V": 3.21, "PBE0-D3(BJ)": 3.39, "r²SCAN-D4": 3.57, "B2GP-PLYP-D3(BJ)": 3.31}, {"member": "e⁻ + V(NEtMe)3 → V(NEtMe)2 + NEtMe⁻", "note": "V(NEtMe)2 has 2 further V–C contacts at a bonding distance (2.55 Å).", "ωB97M-V": 2.42, "PBE0-D3(BJ)": 2.51, "r²SCAN-D4": 2.62, "B2GP-PLYP-D3(BJ)": 2.63}, {"member": "e⁻ + Ta(NEtMe)3 → Ta(NEtMe)2 + NEtMe⁻", "ωB97M-V": 3.05, "PBE0-D3(BJ)": 3.04, "r²SCAN-D4": 2.93, "B2GP-PLYP-D3(BJ)": 3.21}, {"member": "e⁻ + Al(NEtMe)3 → Al(NEtMe)2 + NEtMe⁻", "ωB97M-V": 3.47, "PBE0-D3(BJ)": 3.21, "r²SCAN-D4": 3.08, "B2GP-PLYP-D3(BJ)": 3.36}, {"member": "e⁻ + Ga(NEtMe)3 → Ga(NEtMe)2 + NEtMe⁻", "ωB97M-V": 2.58, "PBE0-D3(BJ)": 2.47, "r²SCAN-D4": 2.3, "B2GP-PLYP-D3(BJ)": 2.62}, {"member": "e⁻ + In(NEtMe)3 → In(NEtMe)2 + NEtMe⁻", "ωB97M-V": 1.81, "PBE0-D3(BJ)": 1.65, "r²SCAN-D4": 1.41, "B2GP-PLYP-D3(BJ)": 1.78}, {"member": "e⁻ + Sn(NEtMe)3 → Sn(NEtMe)2 + NEtMe⁻", "ωB97M-V": 0.18, "PBE0-D3(BJ)": 0.27, "r²SCAN-D4": 0.26, "B2GP-PLYP-D3(BJ)": 0.16}], "agreement": {"margin": 0.05, "all methods": {"on_each_member's_sign": {"agree": 9, "disagree": 0}, "on_each_pair's_order": {"agree": 32, "disagree": 4}}, "PBE0-D3(BJ) against ωB97M-V": {"on_each_member's_sign": {"agree": 9, "disagree": 0}, "on_each_pair's_order": {"agree": 32, "disagree": 1, "too_close_to_tell": 3}, "mean_difference": -0.0256, "mean_absolute_difference_as_percent_of_the_mean_size": 4.3, "mean_absolute_difference_in_changes_between_members_as_percent_of_their_mean_size": 15.4}, "r²SCAN-D4 against ωB97M-V": {"on_each_member's_sign": {"agree": 9, "disagree": 0}, "on_each_pair's_order": {"agree": 32, "disagree": 3, "too_close_to_tell": 1}, "mean_difference": -0.0844, "mean_absolute_difference_as_percent_of_the_mean_size": 8.9, "mean_absolute_difference_in_changes_between_members_as_percent_of_their_mean_size": 28.7}, "B2GP-PLYP-D3(BJ) against ωB97M-V": {"on_each_member's_sign": {"agree": 9, "disagree": 0}, "on_each_pair's_order": {"agree": 32, "disagree": 0, "too_close_to_tell": 4}, "mean_difference": 0.0667, "mean_absolute_difference_as_percent_of_the_mean_size": 4.0, "mean_absolute_difference_in_changes_between_members_as_percent_of_their_mean_size": 11.7}}}, {"quantity": "the threshold at 0 K of dissociative ionisation, in eV", "methods_and_checks": ["A threshold is the least energy that an electron has to bring for the parts at rest, with no barrier or resonance calculated, and a negative one means that the step gives out energy. Single points in PySCF, in a triple-zeta basis with diffuse functions (quadruple zeta for CCSD(T)), on ωB97X-D3(BJ) structures, with a shared spin–orbit shift and, unless the value is vertical, zero-point energy. A member may never have been made. Each ion has the lowest form that any start reached. Other isomers weren't searched for, and may lie lower. The check that follows covers only the members that are marked as within it. On 16 measured thresholds of dissociative ionisation (of halomethanes, three hydrides and three carbonyls), ωB97M-V is off by a mean of 0.25 eV (2.1%), which passes the limit of 3% that was set beforehand, as do its trends."], "members": [{"member": "e⁻ + Ti(NEtMe)3 → Ti(NEtMe)2⁺ (rearranged) + NEtMe + 2 e⁻", "note": "Ti(NEtMe)2⁺ has 2 new Ti–C contacts at a bonding distance (2.55 Å). So this value isn't comparable with an intact ion's.", "ωB97M-V": 8.74, "PBE0-D3(BJ)": 8.61, "r²SCAN-D4": 8.58, "B2GP-PLYP-D3(BJ)": 8.77}, {"member": "e⁻ + Zr(NEtMe)3 → Zr(NEtMe)2⁺ (rearranged) + NEtMe + 2 e⁻", "note": "Zr(NEtMe)2⁺ has 2 new Zr–C contacts at a bonding distance (2.63 Å). So this value isn't comparable with an intact ion's.", "ωB97M-V": 8.85, "PBE0-D3(BJ)": 8.73, "r²SCAN-D4": 8.66, "B2GP-PLYP-D3(BJ)": 8.9}, {"member": "e⁻ + Hf(NEtMe)3 → Hf(NEtMe)2⁺ (rearranged) + NEtMe + 2 e⁻", "note": "Hf(NEtMe)2⁺ has 2 new Hf–C contacts at a bonding distance (2.64 Å). So this value isn't comparable with an intact ion's.", "ωB97M-V": 9.09, "PBE0-D3(BJ)": 8.96, "r²SCAN-D4": 8.9, "B2GP-PLYP-D3(BJ)": 9.13}, {"member": "e⁻ + V(NEtMe)3 → V(NEtMe)2⁺ + NEtMe + 2 e⁻", "ωB97M-V": 8.77, "PBE0-D3(BJ)": 8.64, "r²SCAN-D4": 8.58, "B2GP-PLYP-D3(BJ)": 8.73}, {"member": "e⁻ + Ta(NEtMe)3 → Ta(NEtMe)2⁺ (rearranged) + NEtMe + 2 e⁻", "note": "Ta(NEtMe)2⁺ has 2 new Ta–C contacts at a bonding distance (2.67 Å). So this value isn't comparable with an intact ion's. The singlet of Ta(NEtMe)2⁺ lies too close to its triplet to be sure of its spin.", "ωB97M-V": 9.18, "PBE0-D3(BJ)": 8.86, "r²SCAN-D4": 8.77, "B2GP-PLYP-D3(BJ)": 9.25}, {"member": "e⁻ + Al(NEtMe)3 → Al(NEtMe)2⁺ + NEtMe + 2 e⁻", "ωB97M-V": 9.53, "PBE0-D3(BJ)": 9.36, "r²SCAN-D4": 9.31, "B2GP-PLYP-D3(BJ)": 9.6}, {"member": "e⁻ + Ga(NEtMe)3 → Ga(NEtMe)2⁺ + NEtMe + 2 e⁻", "ωB97M-V": 8.94, "PBE0-D3(BJ)": 8.78, "r²SCAN-D4": 8.69, "B2GP-PLYP-D3(BJ)": 8.96}, {"member": "e⁻ + In(NEtMe)3 → In(NEtMe)2⁺ + NEtMe + 2 e⁻", "note": "In ωB97M-V the form found of In(NEtMe)2⁺ lies 0.19 eV above In(NEtMe) and NEtMe⁺ (rearranged), so it's at best metastable, and a loose complex of those would be lower.", "ωB97M-V": 8.38, "PBE0-D3(BJ)": 8.17, "r²SCAN-D4": 8.07, "B2GP-PLYP-D3(BJ)": 8.34}, {"member": "e⁻ + Sn(NEtMe)3 → Sn(NEtMe)2⁺ + NEtMe + 2 e⁻", "ωB97M-V": 7.74, "PBE0-D3(BJ)": 7.61, "r²SCAN-D4": 7.55, "B2GP-PLYP-D3(BJ)": 7.69}], "agreement": {"margin": 0.05, "all methods": {"on_each_member's_sign": {"agree": 9, "disagree": 0}, "on_each_pair's_order": {"agree": 33, "disagree": 1, "too_close_to_tell": 2}}, "PBE0-D3(BJ) against ωB97M-V": {"on_each_member's_sign": {"agree": 9, "disagree": 0}, "on_each_pair's_order": {"agree": 33, "disagree": 1, "too_close_to_tell": 2}, "mean_difference": -0.167, "mean_absolute_difference_as_percent_of_the_mean_size": 1.9, "mean_absolute_difference_in_changes_between_members_as_percent_of_their_mean_size": 11.0}, "r²SCAN-D4 against ωB97M-V": {"on_each_member's_sign": {"agree": 9, "disagree": 0}, "on_each_pair's_order": {"agree": 33, "disagree": 1, "too_close_to_tell": 2}, "mean_difference": -0.234, "mean_absolute_difference_as_percent_of_the_mean_size": 2.7, "mean_absolute_difference_in_changes_between_members_as_percent_of_their_mean_size": 14.5}, "B2GP-PLYP-D3(BJ) against ωB97M-V": {"on_each_member's_sign": {"agree": 9, "disagree": 0}, "on_each_pair's_order": {"agree": 35, "disagree": 0, "too_close_to_tell": 1}, "mean_difference": 0.0167, "mean_absolute_difference_as_percent_of_the_mean_size": 0.5, "mean_absolute_difference_in_changes_between_members_as_percent_of_their_mean_size": 9.7}}}, {"quantity": "the threshold at 0 K of dissociative attachment, with the electron on what remains, in eV", "methods_and_checks": ["A threshold is the least energy that an electron has to bring for the parts at rest, with no barrier or resonance calculated, and a negative one means that the step gives out energy. Single points in PySCF, in a triple-zeta basis with diffuse functions (quadruple zeta for CCSD(T)), on ωB97X-D3(BJ) structures, with a shared spin–orbit shift and, unless the value is vertical, zero-point energy. A member may never have been made. Each ion has the lowest form that any start reached. Other isomers weren't searched for, and may lie lower. Thresholds of attachment aren't checked against measurements."], "members": [{"member": "e⁻ + Ti(NEtMe)3 → Ti(NEtMe)2⁻ + NEtMe", "note": "In ωB97M-V, Ti(NEtMe)2⁻ is a mixture of spins (⟨S²⟩ is 0.90, against 0.75 for a pure doublet), and no energy is corrected for that.", "ωB97M-V": 3.14, "PBE0-D3(BJ)": 3.16, "r²SCAN-D4": 3.15, "B2GP-PLYP-D3(BJ)": 3.47}, {"member": "e⁻ + Zr(NEtMe)3 → Zr(NEtMe)2⁻ + NEtMe", "note": "In the reference determinant of B2GP-PLYP-D3(BJ), Zr(NEtMe)2⁻ is a mixture of spins (⟨S²⟩ is 1.06, against 0.75 for a pure doublet), which makes B2GP-PLYP-D3(BJ) less sure.", "ωB97M-V": 3.44, "PBE0-D3(BJ)": 3.41, "r²SCAN-D4": 3.31, "B2GP-PLYP-D3(BJ)": 3.66}, {"member": "e⁻ + Hf(NEtMe)3 → Hf(NEtMe)2⁻ + NEtMe", "ωB97M-V": 3.76, "PBE0-D3(BJ)": 3.72, "r²SCAN-D4": 3.71, "B2GP-PLYP-D3(BJ)": 3.9}, {"member": "e⁻ + V(NEtMe)3 → V(NEtMe)2⁻ + NEtMe", "ωB97M-V": 2.77, "PBE0-D3(BJ)": 2.62, "r²SCAN-D4": 2.71, "B2GP-PLYP-D3(BJ)": 2.97}, {"member": "e⁻ + Ta(NEtMe)3 → Ta(NEtMe)2⁻ + NEtMe", "note": "The methods disagree on the spin of Ta(NEtMe)2⁻: the singlet is lower in r²SCAN-D4, by up to 0.02 eV. The relaxed Ta(NEtMe)2⁻ is taken as the triplet in every method. In the reference determinant of B2GP-PLYP-D3(BJ), Ta(NEtMe)2⁻ is a mixture of spins (⟨S²⟩ is 2.36, against 2.00 for a pure triplet), which makes B2GP-PLYP-D3(BJ) less sure.", "ωB97M-V": 3.54, "PBE0-D3(BJ)": 3.44, "r²SCAN-D4": 3.41, "B2GP-PLYP-D3(BJ)": 3.89}, {"member": "e⁻ + Al(NEtMe)3 → Al(NEtMe)2⁻ + NEtMe", "ωB97M-V": 2.73, "PBE0-D3(BJ)": 2.6, "r²SCAN-D4": 2.52, "B2GP-PLYP-D3(BJ)": 2.83}, {"member": "e⁻ + Ga(NEtMe)3 → Ga(NEtMe)2⁻ + NEtMe", "ωB97M-V": 1.43, "PBE0-D3(BJ)": 1.39, "r²SCAN-D4": 1.22, "B2GP-PLYP-D3(BJ)": 1.59}, {"member": "e⁻ + In(NEtMe)3 → In(NEtMe)2⁻ + NEtMe", "ωB97M-V": 0.38, "PBE0-D3(BJ)": 0.27, "r²SCAN-D4": 0.08, "B2GP-PLYP-D3(BJ)": 0.39}, {"member": "e⁻ + Sn(NEtMe)3 → Sn(NEtMe)2⁻ + NEtMe", "ωB97M-V": 0.29, "PBE0-D3(BJ)": 0.26, "r²SCAN-D4": 0.21, "B2GP-PLYP-D3(BJ)": 0.35}], "agreement": {"margin": 0.05, "all methods": {"on_each_member's_sign": {"agree": 9, "disagree": 0}, "on_each_pair's_order": {"agree": 32, "disagree": 1, "too_close_to_tell": 3}}, "PBE0-D3(BJ) against ωB97M-V": {"on_each_member's_sign": {"agree": 9, "disagree": 0}, "on_each_pair's_order": {"agree": 33, "disagree": 0, "too_close_to_tell": 3}, "mean_difference": -0.0678, "mean_absolute_difference_as_percent_of_the_mean_size": 3.0, "mean_absolute_difference_in_changes_between_members_as_percent_of_their_mean_size": 4.3}, "r²SCAN-D4 against ωB97M-V": {"on_each_member's_sign": {"agree": 9, "disagree": 0}, "on_each_pair's_order": {"agree": 34, "disagree": 1, "too_close_to_tell": 1}, "mean_difference": -0.129, "mean_absolute_difference_as_percent_of_the_mean_size": 5.5, "mean_absolute_difference_in_changes_between_members_as_percent_of_their_mean_size": 7.4}, "B2GP-PLYP-D3(BJ) against ωB97M-V": {"on_each_member's_sign": {"agree": 9, "disagree": 0}, "on_each_pair's_order": {"agree": 33, "disagree": 0, "too_close_to_tell": 3}, "mean_difference": 0.174, "mean_absolute_difference_as_percent_of_the_mean_size": 7.3, "mean_absolute_difference_in_changes_between_members_as_percent_of_their_mean_size": 8.9}}}]}